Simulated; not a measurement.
{"property": "core-level binding energies and their shifts (XPS)", "surface": "Si(111), with one CH₃ on each top Si atom", "species": "CF2 (difluorocarbene), after a reaction on the surface. It has become C2H3F2 (with CH3 from the slab, bonded to the surface's Si). Within the slab 1 Si–C bond opened.", "structure_from": "r²SCAN+rVV10 in our DFT code relaxed it, after a search with a learned potential. That search was for the whole adsorbate and met this product on the way, so other products may lie lower, and the barrier to it wasn't calculated. In that functional it lies at -2.24 eV from the clean slab and the free adsorbate.", "series": ["Core levels of the products of the adsorption of CF2 on Si(111), changing how the surface is ended"], "slab": "The slab was cut from the bulk crystal, with 3 bilayers and an H-capped back. The lowest bilayer and its H are held. Here its cell has 54 Si, 36 H, 10 C and 2 F in all, on 1.15 nm², which makes 0.87 of the added species per nm².", "definition": "A binding energy is the energy that takes one electron out of that atom's core shell, with the other electrons relaxed and the nuclei held, as in the main line of an X-ray photoelectron spectrum (XPS). It counts from the clean face's vacuum level, with the substrate's own lines held where they are on the clean face, as spectra are aligned in practice. A measured spectrum counts from the sample's Fermi level, and so lies several eV lower, so it's the distances between the lines here, the substrate's included, that compare with one. A shift is this line less the other, so that a positive one is a higher binding energy. Its initial-state part is the change in the depth of the shell's Kohn–Sham level without a hole, and its final-state part is the rest, which is negative where the hole is better screened. Satellites, multiplets and vibrations are left out.", "method": "Plane-wave PAW DFT in VASP 6.6.1, in r²SCAN, HSE06 and PBEsol, all on that one structure, with a cutoff of 450 eV, real-space projectors, Gaussian smearing of 0.05 eV, a shifted 2×2 mesh, and the Coulomb kernel cut off across the vacuum. The PAW files are Si_GW, H, C and F. Each energy is the difference of two self-consistent total energies, with and without the hole (ΔSCF). The hole is spherical and has no spin, and the rest of the core is frozen. The runs have no spin. The electron leaves the slab. Our own classical correction turns the thin slab, with a hole in every cell, into a thick solid with one hole. It treats the hole as a charge in a layered dielectric (after Komsa and Pasquarello, Phys. Rev. Lett. 110, 095505, 2013), whose permittivity is the slab's own answer to a field in r²SCAN. With a hole the bands' fillings are held, with few or no empty bands, so VASP's warnings of too few bands and of their order are expected. The energy is minimised until a step gains under 3 meV, or for at most 16 steps (twice, if those still gain over 30), in PBEsol from the ground state's orbitals, and then in each other functional from the last one's. That aims at the state which grows out of the ground state, though where the hole pulls an empty level down, electrons can drift into it. HSE06 took one point of that mesh, plus r²SCAN's change from there to the whole mesh. Charges are Bader's, from critic2, and count the hole's own. They're only a rough guide to a shift, since a hole makes its atom's basin swell, and the border between two atoms of one element moves easily. So a species' gain of Bader electrons overstates what the hole draws from the slab, most of all where its atom is bonded to the surface. A bond here is a distance within about 0.4 Å of the sum of two covalent radii.", "scale": "The calculation gives only differences, so each functional is made to match one measured line of each element, which no shift depends on: C 1s at 290.84 eV in CH4 gas (as given by Wang and Chong, 2025); F 1s at 694.31 eV in HF gas (as given by Beach, 1985); Si 2p3/2 at 107.1 eV in SiH4 gas (our estimate from the 107.3 eV that Ozaki et al., 2016 give for Si 2p, which we take for the doublet's centre).", "known_errors": "Our lab check was on bare and ended faces of Si, Ge, diamond and SiC, small organic molecules on Si and Ge, and bare III–V faces. r²SCAN missed 31 measured shifts between two lines of one element in one sample by 0.12 eV on average, or 25% of their mean size (HSE06 by 0.12 eV and PBEsol by 0.14 eV), and by 0.6 at most, and had the right sign in 24 of the 25 of 0.2 eV or more. It missed 6 distances between lines of unlike elements by 0.17 eV on average, or 0.06% (HSE06 by 0.16 eV and PBEsol by 0.24 eV), and by 0.3 at most. In a change of those from one species or surface to another it missed by 0.23 eV, or 25% of the changes' mean size. That met our own marks. On the molecules by which we chose the PAW files, r²SCAN's shifts differed on average from those of all-electron PySCF, whose whole core relaxes, by 0.05 eV for C (1%; 10 molecules; 0.03 eV in the final-state part alone), 0.03 eV for F (3%; 8 molecules; 0.01 eV in the final-state part alone) and 0.18 eV for Si (7%; 6 molecules; 0.11 eV in the final-state part alone). In tests on a few insulators and semiconductors, a line moved by 0.03 eV on average and 0.16 at most with the holes twice as far apart, at the same coverage (21 holes, in PBEsol); by 0.03 eV on average and 0.10 at most with a thicker slab (9 holes, in PBEsol); by 0.01 eV on average and 0.08 at most with a finer k-mesh (15 holes, in PBEsol); by 0.03 eV on average and 0.13 at most with a cutoff of 600 eV and exact projectors (9 holes, in r²SCAN). No shift of a surface species from a free molecule was checked against measurements, and such a one also has the error of the face's vacuum level. The lines are for this coverage, and include the field of the species in the other cells. In three PBEsol tests outside metals, a quarter of the coverage moved a line by 0.14 to 0.37 eV, or 14 to 27% of the species' change to the vacuum level. A line also depends on its structure: bonds 0.02 Å shorter moved one molecule's Hf 4f by 0.22 eV.", "substrate": {"about": "Its own lines are of a hole on one atom near the clean slab's middle, which is only 5 Å under its outermost atoms, moved by their initial-state shifts to the mean of that element's atoms there.", "binding_energy_eV": {"Si 2p3/2": {"r²SCAN": 103.05, "HSE06": 103.15, "PBEsol": 103.2}}, "electronic_permittivity_in_the_slab's_middle_in_r²SCAN": 10.8, "change_of_the_vacuum_level_from_the_clean_face's_in_r²SCAN_eV": 0.13}, "lines": [{"line": "C 1s", "atom": "C1", "which_is": "C in CF2, bonded to 2 F, and to C and Si of the surface", "atoms_like_it_with_itself": 1, "bond_lengths_ang": {"F": [1.39, 1.39], "surface C": [1.49], "surface Si": [1.97]}, "height_over_the_clean_face's_outermost_heavy_atom_ang": 0.0, "binding_energy_eV": {"r²SCAN": 292.49, "HSE06": 292.65, "PBEsol": 292.45}, "shifts": [{"from": "free CF2's C bonded to 2 F", "eV": {"r²SCAN": -5.71, "HSE06": -5.91, "PBEsol": -5.66}, "initial-state_part_in_r²SCAN_eV": -1.75, "final-state_part_in_r²SCAN_eV": -3.96}], "in_r²SCAN": {"bader_charge_without_and_with_the_hole_e": [0.51, -0.05], "species'_gain_of_bader_electrons_with_the_hole": 0.83, "correction_for_the_hole's_images_already_included_eV": 2.66}}, {"line": "F 1s", "atom": "F2", "which_is": "F in CF2, bonded to C", "atoms_like_it_with_itself": 2, "bond_lengths_ang": {"C": [1.39]}, "height_over_the_clean_face's_outermost_heavy_atom_ang": 0.4, "binding_energy_eV": {"r²SCAN": 690.51, "HSE06": 690.47, "PBEsol": 690.52}, "shifts": [{"from": "free CF2's F bonded to C", "eV": {"r²SCAN": -4.97, "HSE06": -5.0, "PBEsol": -5.01}, "initial-state_part_in_r²SCAN_eV": -2.37, "final-state_part_in_r²SCAN_eV": -2.6}], "in_r²SCAN": {"bader_charge_without_and_with_the_hole_e": [-0.68, 0.03], "species'_gain_of_bader_electrons_with_the_hole": 0.46, "correction_for_the_hole's_images_already_included_eV": 2.73}}, {"line": "Si 2p3/2", "atom": "Si3", "which_is": "surface Si bonded to 3 Si, and to C of the species", "atoms_like_it_with_itself": 1, "bond_lengths_ang": {"Si": [2.35, 2.36, 2.36], "species C": [1.97]}, "height_over_the_clean_face's_outermost_heavy_atom_ang": -1.9, "binding_energy_eV": {"r²SCAN": 103.45, "HSE06": 103.56, "PBEsol": 103.55}, "shifts": [{"from": "the substrate's own line", "eV": {"r²SCAN": 0.4, "HSE06": 0.41, "PBEsol": 0.35}, "initial-state_part_in_r²SCAN_eV": 0.2, "final-state_part_in_r²SCAN_eV": 0.2}], "in_r²SCAN": {"bader_charge_without_and_with_the_hole_e": [0.45, -0.79], "correction_for_the_hole's_images_already_included_eV": 2.46}}, {"line": "C 1s", "atom": "C4", "which_is": "surface C bonded to 3 H, and to C of the species", "atoms_like_it_with_itself": 1, "bond_lengths_ang": {"H": [1.08, 1.08, 1.09], "species C": [1.49]}, "height_over_the_clean_face's_outermost_heavy_atom_ang": 0.9, "binding_energy_eV": {"r²SCAN": 289.13, "HSE06": 289.14, "PBEsol": 289.1}, "in_r²SCAN": {"bader_charge_without_and_with_the_hole_e": [0.0, -1.15], "correction_for_the_hole's_images_already_included_eV": 2.85}}], "agreement_of_the_functionals": {"shifts_whose_sign_they_agree_on": 3, "shifts_whose_sign_they_disagree_on": 0, "their_mean_span": "0.12 eV, or 3% of the shifts' mean size"}, "clean_face's_top_atoms'_binding_energies_in_r²SCAN_eV": ["C bonded to 3 H and Si, 0.0 Å deep: 288.08", "Si bonded to C and 3 Si, 1.9 Å deep: 103.33", "Si bonded to 4 Si, 2.7 Å deep: 102.95"], "structure": {"about": "In Å, with z along the outward normal. The atoms with lines are numbered, and the rest of the species and the slab's nearest atoms follow.", "cell_ang": [[11.531, 0.0, 0.0], [-5.766, 9.986, 0.0], [0.0, 0.0, 23.0]], "atoms": ["C1 0.00 0.00 0.00", "F2 0.77 1.09 0.40", "Si3 -0.11 0.00 -1.97", "C4 -1.22 0.00 0.86", "F 0.75 -1.11 0.38", "H -1.81 0.90 0.69", "H -1.83 -0.86 0.65", "H -0.90 -0.02 1.91", "H 2.76 -0.18 0.36", "H 2.46 -2.69 0.42", "Si -2.05 1.11 -2.69", "Si 1.83 1.13 -2.69", "Si -0.07 -2.24 -2.70", "H 0.94 3.45 0.41", "H 0.94 -3.56 0.40", "H 2.56 2.78 0.39", "H -1.07 2.75 0.28", "H -1.18 -2.71 0.35", "C 1.94 -3.53 -0.03", "C 1.92 3.54 -0.05", "H -3.80 -0.86 0.43", "H -3.85 0.91 0.40", "C -4.25 0.00 -0.06", "C 3.76 -0.03 -0.03", "H 4.14 0.91 0.38", "Si 1.85 -3.36 -1.92", "Si 1.84 3.37 -1.93", "H -2.81 3.07 0.43", "C -1.89 3.39 -0.05"]}, "run_times": ["the ground state of a slab in VASP, in PBEsol and then r²SCAN, with its answer to a field (102 atoms): 687 s on 16 vCPUs (AMD EPYC).", "the ground state of a slab in VASP, in PBEsol and then r²SCAN and then HSE06 (102 atoms): 789 s on 16 vCPUs (AMD EPYC).", "a core hole of a slab in VASP, in PBEsol and then r²SCAN, 4 runs (102 atoms): 227 to 436 s each on 16 vCPUs (AMD EPYC, Intel Xeon).", "a core hole of a slab in VASP, in PBEsol and then r²SCAN and then HSE06, 4 runs (102 atoms): 448 to 483 s each on 16 vCPUs (AMD EPYC, Intel Xeon)."]}